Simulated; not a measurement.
{"formula": "Y2Zn2Si3", "space_group": "Cmcm", "property": "electric field gradients and quadrupole couplings", "method": {"name": "r²SCAN", "program": "dft", "known_error": "In our tests on 74 crystals, 83 quadrupole couplings of various elements lay typically 10% from the measured ones, and within 25% four times in five, though small ones can be far off."}, "notes": ["The gradients are for atoms at rest. Vzz is the tensor's principal value of largest size. A coupling is the size of eQVzz/h, for the isotope's tabulated quadrupole moment Q (Stone, IAEA, INDC(NDS)-0833, 2021). A site's number counts its element's sites in the structure's order."], "caution": "Some of these results are doubtful; see the notes after them.", "structure": {"cell": {"a": 4.084, "b": 18.394, "c": 6.799}, "sites": [["Y", "4c", 0, 0.0485, 0.25], ["Y", "4c", 0, 0.843, 0.25], ["Zn", "8f", 0, 0.323, 0.5665], ["Si", "4c", 0, 0.2183, 0.25], ["Si", "8f", 0, 0.4424, 0.0771]], "relaxed_in": "r²SCAN", "starting_structure": "a calculated one from the Alexandria database"}, "values": {"sites": {"Y1": {"Vzz_1e21_V_per_m2": -1.1, "asymmetry": 0.97}, "Y2": {"Vzz_1e21_V_per_m2": -3.32, "asymmetry": 0.9}, "Zn": {"Vzz_1e21_V_per_m2": 2.36, "asymmetry": 0.38, "Vzz_axis": "at 53° to its shortest bond (to Si)", "isotope": "67Zn", "quadrupole_coupling_size_MHz": 6.96, "highest_NQR_line_MHz": 2.03}, "Si1": {"Vzz_1e21_V_per_m2": 1.94, "asymmetry": 0.47}, "Si2": {"Vzz_1e21_V_per_m2": -2.2, "asymmetry": 0.05}}}, "ground_state": {"method": "r²SCAN", "program": "dft", "energy_above_hull_meV_per_atom": 96, "magnetic_order": "none"}, "notes_on_the_results": {"notes": ["At Y1, Y2, Si1 and Si2, a coarser mesh of k-points may change the gradient by up to a quarter, or by 0.04 × 10²¹ V/m² where it is small.", "Where the asymmetry is near 1, Vzz's sign and axis say little."]}, "run_times": {"this_property": ["r²SCAN single point with electric field gradients, 2 runs (14 atoms): 9 s (864 k-points) and 9 s (360 k-points) on 16 vCPUs (AMD EPYC)."]}}